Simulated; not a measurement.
{"material": "amorphous SiO₂/largely crystalline HfO₂ with an oxide layer of 75% Ti and 25% Ga", "family": "dipole layers between amorphous silica and largely crystalline hafnia", "design": {"dopant": "Ga", "codopant": "Ti", "share": 75}, "added_cations_1e14_per_cm2": {"Ga": 1.81, "Ti": 5.44}, "method": "Learned potentials made this structure. NEP89 quenched the two films, and PET-MAD relaxed them, and then, with every mass set to 25 u, melted the middle of the stack at 5000 K, held it at 3200 K for 4.5 ps, cooled it to 1400 K in 9 ps and then to 100 K, and relaxed it. r²SCAN at 500 eV (PAW, Γ point, dipole correction) then relaxed it for up to 12 steps, towards 0.12 eV/Å. Atoms tagged 0 stayed where the potentials put them, and those tagged 2 moved as one body. The undoped stacks' and crystalline oxides' values were calculated beforehand in the DFT code, with the same PAW files. A threshold shift is the vacuum step of a blank, which is the same stack with a layer of HfO₂, less this stack's.", "check_against_measurements": "This method missed its check: for six elements, differences between mean shifts were 0.32 V off, where 0.25 was allowed and predicting no change gives 0.44. That supports a large change's direction, and not its size. The other quantities are unchecked. No measured shift was compared for Ga. Measured with Ti alone, in other stacks: about +0.25 V for 1 nm of its oxide (Maeng et al., Applied Physics Letters 96, 082905, 2010).", "limits": "There is no silicon channel, gate metal or fixed charge, and the layer was put at the interface by hand. The potentials have no explicit long-range electrostatics. PET-MAD's energies favour large dipoles more than r²SCAN's do, so it probably exaggerates differences between layers. The slab's free faces can set its gap. The melt's height is fixed by an assumed volume for each oxide, which the added thickness mostly repeats.", "note": "This is one small glass. Its step scatters from glass to glass by 0.6 to 1.2 V, depending on the layer, so only the mean of many is a prediction. A state's shares are as the DFT code divides it among the atoms, and another division would give other shares.", "zero_of_the_shifts": "The blank only adds HfO₂ to HfO₂, which should shift nothing, yet its vacuum step lies 0.26 ± 0.05 V from that of the stack with no layer, for an unknown cause. So the zero of these shifts is unsure by about that much, and those from the blank were mostly more negative than the measured ones.", "threshold_shift_of_all_cells_V": {"mean": 0.003, "standard_error": 0.065, "cells": 126, "mean_from_the_stack_with_no_layer": 0.259}, "r2SCAN": {"vacuum_step_hafnia_less_silica_eV": -2.432, "slab_gap_eV": 3.32, "highest_filled_state_shares": {"O": 0.96, "Si": 0.03, "Hf": 0.0, "Ti": 0.01, "Ga": 0.0}, "lowest_empty_state_shares": {"O": 0.18, "Si": 0.0, "Hf": 0.04, "Ti": 0.78, "Ga": 0.0}, "threshold_shift_V": 1.093, "largest_force_left_eV_per_angstrom": 0.096, "dopants": {"Ga": {"effective_coordination_number": 3.95, "oxygen_bond_angstrom": 1.84, "share_of_its_oxygens_on_Si": 0.43, "share_of_its_oxygens_on_Hf": 0.29}, "Ti": {"effective_coordination_number": 4.11, "oxygen_bond_angstrom": 1.858, "share_of_its_oxygens_on_Si": 0.4, "share_of_its_oxygens_on_Hf": 0.52}}, "Si_O_Si_bridges": 38, "oxygens_on_one_Si": 20, "O_O_bonds": 0}, "structure_from_the_learned_potentials": {"cell_angstrom": [10.5, 10.5, 29.0], "elements": "O Si O O O O Si O O O Si O O O Si O O Si O Si O Si O O O Si O Si Si O Si Si O O O O Si O O O O O Si O O O O O Si Si Si Si O O O O O O O O Si O O Si Si Si O O Si O Si O Hf O O O Hf Hf Hf O O O Hf Hf O O O Hf Hf O O Hf O O O O Hf O O Hf Hf Hf O O O O O O Hf O Hf O O O O O Hf O Hf Hf O Hf O Hf O O O O O O Hf O Hf O O O O O Hf Hf O O O O Ti O O Ti O O O Ti O O Ti Ga Ga Ti O O O Ti O O O O O", "tags": "10101111011001011011101010001011110111000010000100101010010000010110110022222221112212211212111112211222112221112121212121212121221122121211121111111111111111111111111", "positions_angstrom": [[4.894, 2.514, 12.512], [9.276, 6.598, 8.845], [0.776, 8.897, 11.308], [2.996, 5.014, 5.128], [0.985, 1.082, 10.401], [8.33, 6.0, 12.843], [6.855, 1.528, 15.323], [9.483, 0.558, 18.296], [1.563, 6.036, 6.859], [8.648, 6.194, 10.26], [9.769, 9.536, 11.704], [9.256, 2.443, 7.412], [2.486, 1.594, 8.852], [7.079, 1.803, 13.735], [8.118, 1.306, 7.302], [9.034, 10.453, 10.556], [1.502, 6.068, 12.187], [5.619, 5.34, 8.399], [0.052, 4.6, 13.876], [2.541, 0.419, 9.925], [7.5, 2.662, 16.255], [3.418, 9.474, 7.382], [3.231, 0.35, 11.352], [8.483, 7.932, 8.327], [3.236, 0.762, 14.052], [4.455, 5.193, 5.831], [5.246, 6.572, 5.468], [1.819, 4.564, 6.195], [6.081, 1.425, 12.51], [4.248, 5.209, 7.489], [3.732, 10.319, 12.813], [0.385, 2.631, 10.106], [8.523, 5.794, 15.616], [9.259, 2.474, 10.192], [0.328, 7.123, 8.791], [3.617, 7.353, 10.718], [7.995, 6.914, 11.578], [0.839, 3.613, 11.341], [0.644, 3.569, 8.7], [4.739, 2.2, 7.545], [10.146, 8.079, 6.417], [4.772, 8.794, 6.806], [4.535, 6.096, 14.286], [6.522, 4.073, 7.88], [7.016, 1.912, 6.268], [3.622, 9.763, 8.985], [6.17, 6.789, 7.927], [6.952, 1.483, 11.182], [5.922, 2.996, 6.789], [5.887, 7.631, 6.553], [8.159, 1.27, 10.163], [8.675, 8.676, 6.901], [8.749, 8.301, 11.788], [8.685, 10.321, 6.95], [9.757, 10.17, 13.215], [0.257, 4.085, 6.092], [2.465, 3.141, 6.717], [5.201, 1.583, 15.51], [2.119, 8.528, 7.235], [7.323, 1.287, 8.716], [10.026, 3.853, 7.546], [3.101, 0.407, 6.649], [5.366, 3.873, 5.529], [4.96, 6.491, 11.159], [0.922, 7.451, 7.298], [5.269, 2.254, 18.961], [4.532, 5.97, 12.649], [9.201, 5.213, 7.946], [1.152, 4.538, 12.623], [5.244, 5.366, 9.98], [3.167, 1.871, 7.397], [7.318, 8.254, 6.063], [9.68, 2.391, 22.342], [8.325, 9.395, 23.803], [3.074, 5.891, 23.813], [8.325, 5.89, 23.804], [9.693, 5.89, 22.336], [7.023, 4.138, 23.442], [9.692, 9.392, 22.334], [8.925, 4.557, 18.002], [2.268, 3.803, 13.578], [6.447, 1.17, 19.055], [1.778, 7.64, 23.443], [7.03, 7.641, 23.434], [1.649, 2.193, 19.929], [8.266, 0.655, 21.852], [5.875, 2.393, 23.871], [0.204, 9.331, 18.208], [8.105, 7.626, 19.667], [3.016, 4.133, 21.862], [4.05, 1.55, 18.102], [1.77, 0.643, 23.45], [6.161, 3.644, 18.924], [1.692, 9.384, 19.712], [4.281, 2.386, 20.283], [5.704, 7.103, 14.819], [2.853, 0.64, 19.637], [0.622, 2.391, 23.872], [5.545, 4.138, 22.058], [3.357, 0.59, 16.216], [2.52, 4.199, 19.807], [4.44, 5.891, 22.34], [0.297, 4.138, 22.06], [5.885, 5.896, 23.862], [9.503, 7.614, 18.222], [4.337, 7.452, 18.307], [3.029, 7.643, 21.858], [5.544, 0.645, 22.058], [4.428, 2.392, 22.349], [9.128, 2.446, 20.034], [0.253, 2.167, 18.286], [4.074, 5.856, 20.29], [5.886, 9.39, 23.864], [1.511, 7.645, 17.704], [5.555, 7.643, 22.046], [2.518, 9.315, 15.775], [7.023, 0.644, 23.441], [0.05, 2.779, 16.375], [4.44, 9.393, 22.342], [3.988, 2.902, 14.221], [3.066, 2.394, 23.831], [2.844, 7.669, 19.684], [8.267, 4.132, 21.854], [8.056, 4.301, 19.766], [0.633, 5.894, 23.867], [10.313, 9.554, 16.263], [3.074, 9.394, 23.814], [1.655, 0.626, 17.83], [0.296, 0.645, 22.059], [3.015, 0.655, 21.863], [5.19, 5.553, 18.489], [1.582, 6.091, 19.774], [1.772, 4.138, 23.449], [8.317, 2.393, 23.822], [2.628, 2.605, 15.829], [0.307, 7.642, 22.049], [6.839, 6.0, 19.724], [8.28, 7.643, 21.849], [8.148, 0.476, 19.781], [0.222, 5.919, 18.202], [9.463, 9.326, 20.169], [0.632, 9.388, 23.865], [3.137, 6.645, 14.916], [6.884, 7.96, 17.656], [1.168, 3.816, 15.452], [7.704, 0.178, 15.615], [0.419, 7.477, 14.515], [1.819, 7.667, 15.669], [6.93, 9.276, 19.776], [5.365, 10.453, 12.741], [6.404, 7.213, 11.333], [2.167, 7.745, 11.792], [9.386, 5.856, 20.197], [3.664, 4.33, 18.239], [5.467, 9.003, 18.444], [9.564, 6.264, 14.147], [7.831, 4.359, 16.501], [9.12, 9.702, 14.926], [8.239, 8.138, 14.905], [3.116, 8.809, 12.953], [6.386, 5.488, 16.876], [7.094, 7.124, 15.951], [4.795, 9.887, 17.132], [4.234, 9.441, 20.041], [1.034, 5.381, 16.389], [0.804, 4.054, 18.72], [4.779, 4.59, 14.812]]}, "structure_after_r2SCAN": {"cell_angstrom": [10.5, 10.5, 29.0], "elements": "O Si O O O O Si O O O Si O O O Si O O Si O Si O Si O O O Si O Si Si O Si Si O O O O Si O O O O O Si O O O O O Si Si Si Si O O O O O O O O Si O O Si Si Si O O Si O Si O Hf O O O Hf Hf Hf O O O Hf Hf O O O Hf Hf O O Hf O O O O Hf O O Hf Hf Hf O O O O O O Hf O Hf O O O O O Hf O Hf Hf O Hf O Hf O O O O O O Hf O Hf O O O O O Hf Hf O O O O Ti O O Ti O O O Ti O O Ti Ga Ga Ti O O O Ti O O O O O", "tags": "10101111011001011011101010001011110111000010000100101010010000010110110022222221112212211212111112211222112221112121212121212121221122121211121111111111111111111111111", "positions_angstrom": [[4.918, 2.327, 12.467], [9.276, 6.598, 8.845], [0.763, 8.79, 11.258], [2.996, 5.014, 5.128], [0.959, 0.936, 10.301], [8.277, 5.866, 12.787], [6.84, 1.315, 15.252], [9.464, 0.317, 18.118], [1.563, 6.036, 6.859], [8.636, 6.171, 10.241], [9.77, 9.44, 11.648], [9.256, 2.443, 7.412], [2.486, 1.594, 8.852], [7.114, 1.56, 13.674], [8.118, 1.306, 7.302], [9.034, 10.321, 10.476], [1.529, 5.925, 12.051], [5.619, 5.34, 8.399], [0.075, 4.428, 13.721], [2.54, 0.365, 9.877], [7.479, 2.463, 16.17], [3.418, 9.474, 7.382], [3.195, 0.262, 11.321], [8.483, 7.932, 8.327], [3.216, 0.598, 13.971], [4.455, 5.193, 5.831], [5.246, 6.572, 5.468], [1.819, 4.564, 6.195], [6.091, 1.226, 12.457], [4.248, 5.209, 7.489], [3.72, 10.163, 12.732], [0.411, 2.519, 10.031], [8.593, 5.616, 15.511], [9.288, 2.368, 10.188], [0.328, 7.123, 8.791], [3.631, 7.308, 10.635], [7.969, 6.848, 11.563], [0.94, 3.428, 11.278], [0.644, 3.569, 8.7], [4.739, 2.2, 7.545], [10.146, 8.079, 6.417], [4.772, 8.794, 6.806], [4.595, 5.931, 14.186], [6.522, 4.073, 7.88], [7.016, 1.912, 6.268], [3.622, 9.763, 8.985], [6.17, 6.789, 7.927], [6.977, 1.313, 11.154], [5.922, 2.996, 6.789], [5.887, 7.631, 6.553], [8.185, 1.171, 10.133], [8.675, 8.676, 6.901], [8.751, 8.213, 11.832], [8.685, 10.321, 6.95], [9.773, 10.112, 13.146], [0.257, 4.085, 6.092], [2.465, 3.141, 6.717], [5.194, 1.402, 15.41], [2.119, 8.528, 7.235], [7.323, 1.287, 8.716], [10.026, 3.853, 7.546], [3.101, 0.407, 6.649], [5.366, 3.873, 5.529], [4.958, 6.454, 11.109], [0.922, 7.451, 7.298], [5.241, 2.023, 18.756], [4.512, 5.869, 12.561], [9.201, 5.213, 7.946], [1.218, 4.404, 12.513], [5.256, 5.314, 9.97], [3.167, 1.871, 7.397], [7.318, 8.254, 6.063], [9.63, 2.142, 22.137], [8.275, 9.146, 23.598], [3.025, 5.642, 23.608], [8.275, 5.641, 23.599], [9.643, 5.641, 22.13], [6.974, 3.889, 23.236], [9.643, 9.143, 22.129], [8.924, 4.309, 17.829], [2.342, 3.706, 13.479], [6.406, 0.926, 18.856], [1.728, 7.392, 23.237], [6.98, 7.392, 23.229], [1.62, 1.945, 19.745], [8.217, 0.406, 21.647], [5.825, 2.144, 23.665], [0.177, 9.093, 18.026], [8.072, 7.389, 19.461], [2.967, 3.884, 21.656], [4.011, 1.34, 17.91], [1.72, 0.394, 23.244], [6.132, 3.411, 18.741], [1.67, 9.152, 19.521], [4.264, 2.142, 20.084], [5.754, 6.963, 14.689], [2.823, 0.403, 19.446], [0.573, 2.142, 23.667], [5.496, 3.89, 21.852], [3.324, 0.379, 16.066], [2.507, 3.956, 19.599], [4.391, 5.642, 22.135], [0.247, 3.89, 21.854], [5.835, 5.647, 23.657], [9.484, 7.374, 18.021], [4.325, 7.223, 18.12], [2.979, 7.394, 21.653], [5.495, 0.396, 21.853], [4.379, 2.143, 22.144], [9.091, 2.203, 19.846], [0.226, 1.93, 18.088], [4.041, 5.61, 20.082], [5.836, 9.141, 23.659], [1.501, 7.402, 17.557], [5.506, 7.394, 21.841], [2.511, 9.088, 15.664], [6.974, 0.395, 23.236], [0.012, 2.542, 16.178], [4.39, 9.144, 22.137], [4.012, 2.756, 14.148], [3.016, 2.145, 23.625], [2.805, 7.424, 19.47], [8.218, 3.883, 21.648], [8.025, 4.059, 19.567], [0.584, 5.646, 23.661], [10.321, 9.36, 16.088], [3.024, 9.145, 23.609], [1.63, 0.401, 17.641], [0.247, 0.396, 21.854], [2.966, 0.406, 21.658], [5.177, 5.329, 18.295], [1.551, 5.842, 19.592], [1.722, 3.889, 23.244], [8.267, 2.144, 23.616], [2.609, 2.434, 15.703], [0.258, 7.393, 21.844], [6.811, 5.761, 19.538], [8.23, 7.394, 21.643], [8.111, 0.24, 19.579], [0.196, 5.669, 18.021], [9.427, 9.082, 19.968], [0.583, 9.139, 23.66], [3.206, 6.429, 14.863], [6.892, 7.757, 17.514], [1.148, 3.599, 15.289], [7.656, -0.044, 15.593], [0.486, 7.251, 14.365], [1.848, 7.436, 15.542], [6.898, 9.042, 19.629], [5.354, 10.263, 12.672], [6.389, 7.187, 11.321], [2.155, 7.632, 11.696], [9.35, 5.616, 19.999], [3.656, 4.098, 18.034], [5.442, 8.782, 18.278], [9.591, 6.09, 14.011], [7.845, 4.163, 16.31], [9.091, 9.57, 14.807], [8.318, 7.951, 14.778], [3.106, 8.657, 12.883], [6.428, 5.309, 16.716], [7.149, 6.948, 15.81], [4.777, 9.665, 16.969], [4.2, 9.2, 19.856], [1.042, 5.15, 16.23], [0.805, 3.806, 18.516], [4.892, 4.421, 14.671]]}, "run_times": ["melt and quench of 2 cells with the learned potential PET-MAD, 64 runs (167 atoms): 2,525 to 5,817 s each on 4 vCPUs (AMD EPYC, Intel Xeon).", "r²SCAN relaxation, 128 runs (167 atoms): 104 to 1,191 s each on 16 vCPUs (AMD EPYC, Intel Xeon).", "HSE06 single point, 4 runs (167 atoms): 773 to 1,158 s each on 16 vCPUs (Intel Xeon)."]}